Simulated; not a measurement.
{"formula": "CuNiSbS3", "space_group": "P2_12_12_1", "property": "point defect", "of": {"defect": "Te on Sb's site"}, "method": {"name": "HSE06 supercell at one k-point, with the atoms held where r²SCAN left them after a search in PBEsol, and corrected for its size", "program": "VASP 6.6.1, with our DFT code for the band gap and the permittivities, and pydefect 0.10.1 for the correction", "known_error": "Twenty donors' levels were 0.13 eV from measured ones on average, but the eight deeper than 0.1 eV were 0.3 off and the worst 1.2."}, "notes": ["Only the nearest neighbours are listed, so longer bonds may be left out.", "The remaining notes are on the crystal's structure and ground state.", "r²SCAN puts Cu's and Ag's filled d levels too high, so such a compound's gap is typically 0.6 to 1.1 eV too narrow, and can close."], "caution": "Some of these results are doubtful; see the notes after them.", "values": {"host_band_gap_eV": 1.42, "stable_charges": [1, 0], "transition_levels": [{"charges": "+1/0", "above_valence_band_eV": 0.95, "below_conduction_band_eV": 0.47}]}, "structure": {"cell": {"a": 4.907, "b": 7.44, "c": 12.326}, "sites": [["Cu", "4a", 0.0201, 0.1209, 0.4366], ["Ni", "4a", 0.0081, 0.6291, 0.7488], ["Sb", "4a", 0.0458, 0.1275, 0.1331], ["S", "4a", 0.2146, 0.1253, 0.9094], ["S", "4a", 0.223, 0.6296, 0.9075], ["S", "4a", 0.2191, 0.3768, 0.7045]], "relaxed_in": "r²SCAN", "starting_structure": "a calculated one from the Materials Project"}, "ground_state": {"method": "r²SCAN", "program": "our DFT code", "energy_above_hull_meV_per_atom": 0, "magnetic_order": "none"}, "notes_on_the_results": {"notes": ["Charges from +1 to −1 were calculated, in a supercell of 96 atoms whose images lie 12.3 Å apart. There, at one mean-value k-point, away from Γ, VASP relaxed eleven defect structures with PBEsol, and then, with r²SCAN, the best at each charge that the defect held. A relaxation stops, often at its first step in the second functional, once it is predicted to gain under 4 meV more in the first or 8 meV in the second, and that gain is counted. One that runs out of steps may have up to 50 meV left. The size correction (after Kumagai and Oba) uses a static permittivity of 22 to 29 by axis, from our DFT code's perturbation theory with r²SCAN. That functional gives this crystal a direct gap of only 0.50 eV, so the permittivity is a rough one, from a coarse k-mesh that avoids the points of high symmetry.", "VASP then ran HSE06 on two of the defect's structures and on the perfect cell, with the atoms held. Those are the states that were stable in r²SCAN or might become so, and the hybrid hasn't tested any other charge. The valence-band top is the perfect cell's highest level, moved by r²SCAN's step from its k-point to the true top, and the gap of 1.4 eV is HSE06's by our DFT code. These values leave out spin–orbit coupling, which narrows the ground state's gap by 0.02 eV.", "As the Fermi level rises through the gap, the defect's charge goes from +1 to 0. (+1/0) lies 0.95 eV above the valence-band top and 0.47 eV below the conduction-band bottom. No negative state was found to be stable in the gap.", "Counting from the valence-band top, the study from r²SCAN's energies, in the same gap, has (+1/0) at 1.23 eV.", "At a charge of +1, it has 4 S at 2.53 to 2.90 Å and 1 Ni at 2.97 Å, where Sb had 4 S at 2.51 to 2.88 Å. At a charge of 0, with one unpaired electron and 45% of the atoms' spin on one Ni and one Te, it has 4 S at 2.56 to 2.96 Å and 2 Ni at 2.91 to 3.09 Å, where Sb had 4 S at 2.51 to 2.88 Å.", "At a charge of +1, HSE06 leaves a force of 1.4 eV/Å, net of any in the perfect cell, on an atom, so that state might gain up to some tenths of an eV by relaxing.", "This method has missed carriers that trap themselves on low-spin Co in its oxides, so it may miss one on Ni here, and a level near a band edge may in truth be deeper. At a charge of −1 the extra electrons spread widely from each of the search's usual starting structures that settled in PBEsol, whose conduction band lies too low. So four distorted starting structures were relaxed again at a k-point where that band lies 0.23 eV higher. None gave a settled structure with those electrons localised in the gap. A DX centre isn't ruled out."]}, "run_times": {"this_property": ["Our DFT code, r²SCAN single point (24 atoms, 24 k-points): 29 s on 4 vCPUs (AMD EPYC).", "Our DFT code, HSE06 single point with band energies (24 atoms, 54 k-points, bands at 5 k-points): 7.3 min on 32 vCPUs (AMD EPYC).", "Our DFT code, r²SCAN single point with band energies (24 atoms, 48 k-points, bands at 4 k-points): 46 s on 4 vCPUs (AMD EPYC).", "Our DFT code, r²SCAN DFPT permittivity and Born charges with their ground state (24 atoms, 30 k-points): 20 min on 16 vCPUs (AMD EPYC).", "Our DFT code, r²SCAN DFPT Γ-point phonons with their ground state (24 atoms, 30 k-points): 3.2 h on 16 vCPUs (AMD EPYC).", "pydefect, finite-size charge corrections, 11 runs: 2 to 4 s each on 4 vCPUs (AMD EPYC), summing to 34 s.", "Its runs, timed or not, include those on the perfect crystal, and the semilocal search for the defect's structures."]}}